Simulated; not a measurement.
{"material": "amorphous SiO₂/largely crystalline HfO₂ with an oxide layer of 75% Zr and 25% Sr", "family": "dipole layers between amorphous silica and largely crystalline hafnia", "design": {"dopant": "Sr", "codopant": "Zr", "share": 75}, "added_cations_1e14_per_cm2": {"Sr": 1.81, "Zr": 5.44}, "method": "Learned potentials made this structure. NEP89 quenched the two films, and PET-MAD relaxed them, and then, with every mass set to 25 u, melted the middle of the stack at 5000 K, held it at 3200 K for 4.5 ps, cooled it to 1400 K in 9 ps and then to 100 K, and relaxed it. r²SCAN at 500 eV (PAW, Γ point, dipole correction) then relaxed it for up to 12 steps, towards 0.12 eV/Å. Atoms tagged 0 stayed where the potentials put them, and those tagged 2 moved as one body. The undoped stacks' and crystalline oxides' values were calculated beforehand in the DFT code, with the same PAW files. A threshold shift is the vacuum step of a blank, which is the same stack with a layer of HfO₂, less this stack's.", "check_against_measurements": "This method missed its check: for six elements, differences between mean shifts were 0.32 V off, where 0.25 was allowed and predicting no change gives 0.44. That supports a large change's direction, and not its size. The other quantities are unchecked. Measured with Sr alone, in other stacks: the most negative of five caps of unknown dose (Kirsch et al., Applied Physics Letters, 2008), whose shifts were 0.25 to 0.6 V in size (Sivasubramani et al., VLSI Symposium 2007). No measured shift was compared for Zr.", "limits": "There is no silicon channel, gate metal or fixed charge, and the layer was put at the interface by hand. The potentials have no explicit long-range electrostatics. PET-MAD's energies favour large dipoles more than r²SCAN's do, so it probably exaggerates differences between layers. The slab's free faces can set its gap. The melt's height is fixed by an assumed volume for each oxide, which the added thickness mostly repeats.", "note": "This is one small glass. Its step scatters from glass to glass by 0.6 to 1.2 V, depending on the layer, so only the mean of many is a prediction. A state's shares are as the DFT code divides it among the atoms, and another division would give other shares.", "zero_of_the_shifts": "The blank only adds HfO₂ to HfO₂, which should shift nothing, yet its vacuum step lies 0.26 ± 0.05 V from that of the stack with no layer, for an unknown cause. So the zero of these shifts is unsure by about that much, and those from the blank were mostly more negative than the measured ones.", "threshold_shift_of_all_cells_V": {"mean": -0.429, "standard_error": 0.064, "cells": 127, "mean_from_the_stack_with_no_layer": -0.161}, "r2SCAN": {"vacuum_step_hafnia_less_silica_eV": -0.586, "slab_gap_eV": 4.225, "highest_filled_state_shares": {"O": 0.96, "Si": 0.01, "Hf": 0.01, "Zr": 0.02, "Sr": 0.0}, "lowest_empty_state_shares": {"O": 0.42, "Si": 0.05, "Hf": 0.09, "Zr": 0.42, "Sr": 0.01}, "threshold_shift_V": -0.21, "largest_force_left_eV_per_angstrom": 0.257, "dopants": {"Sr": {"effective_coordination_number": 5.66, "oxygen_bond_angstrom": 2.545, "share_of_its_oxygens_on_Si": 0.5, "share_of_its_oxygens_on_Hf": 0.33}, "Zr": {"effective_coordination_number": 4.9, "oxygen_bond_angstrom": 2.05, "share_of_its_oxygens_on_Si": 0.3, "share_of_its_oxygens_on_Hf": 0.59}}, "Si_O_Si_bridges": 44, "oxygens_on_one_Si": 9, "O_O_bonds": 0}, "structure_from_the_learned_potentials": {"cell_angstrom": [10.5, 10.5, 29.0], "elements": "O Si O O Si O O O Si O O O Si Si O O Si O O Si Si Si O O O O O O O Si Si O O Si O Si Si O Si O O O O O O O Si O O Si O Si O Si O Si O O O Si O O O Si O O Si Si O O O O O O Hf O O Hf O Hf O Hf O O Hf O O O O O O Hf O O Hf Hf O O Hf O Hf O O O O O O Hf Hf Hf O Hf O Hf Hf O Hf O O O O Hf O O O Hf Hf O O Hf O O O Hf O O Hf O O O Hf O O O O Zr O Zr O Sr O Zr Zr Sr Zr O O O O O O O O Zr O O", "tags": "1110100111100111100000000110110111001101000010001111101001101001000010112221222212112121221121211111221121111122211211221122122112221211122212211111111111111111111111", "positions_angstrom": [[7.929, 7.882, 15.726], [9.314, 9.719, 12.261], [5.984, 6.195, 9.13], [5.727, 4.44, 7.394], [4.665, 8.597, 11.638], [9.86, 3.636, 5.995], [4.069, 10.345, 7.733], [7.649, 7.588, 10.317], [0.75, 1.307, 11.864], [6.506, 3.872, 9.796], [8.83, 8.046, 12.607], [3.89, 1.062, 5.391], [5.192, 7.603, 6.179], [5.936, 2.546, 10.509], [0.846, 4.765, 10.138], [3.204, 5.806, 9.258], [1.578, 6.104, 9.469], [2.062, 2.992, 5.743], [9.553, 6.292, 6.153], [6.739, 4.906, 8.552], [4.602, 10.347, 6.188], [10.162, 10.208, 6.621], [0.714, 2.523, 7.931], [4.682, 3.587, 5.307], [3.867, 2.398, 7.649], [6.154, 8.344, 12.334], [0.386, 10.181, 12.381], [0.279, 1.008, 5.823], [8.928, 2.214, 9.474], [8.479, 8.658, 9.456], [3.622, 2.554, 6.03], [1.486, 7.205, 10.647], [4.588, 2.395, 11.456], [7.439, 7.417, 11.888], [6.201, 0.14, 6.356], [4.479, 6.776, 9.022], [3.918, 8.05, 17.033], [0.748, 1.33, 10.232], [4.22, 1.172, 8.675], [3.175, 0.934, 9.845], [7.399, 4.626, 5.419], [4.439, 8.884, 5.481], [8.222, 4.952, 7.866], [5.248, 6.187, 5.384], [5.683, 1.444, 9.346], [1.017, 6.368, 7.86], [5.783, 4.693, 5.802], [9.318, 7.638, 8.488], [5.54, 8.181, 16.876], [0.256, 4.397, 11.638], [4.637, 10.247, 11.695], [3.67, 0.992, 11.366], [9.539, 1.523, 12.044], [8.778, 4.847, 6.319], [7.166, 5.93, 12.31], [7.301, 9.563, 6.858], [8.658, 9.953, 6.08], [2.412, 1.105, 12.348], [3.563, 8.078, 12.648], [10.303, 7.266, 7.244], [7.171, 2.311, 11.57], [10.142, 0.188, 8.175], [4.367, 7.405, 7.549], [8.721, 2.471, 11.06], [7.586, 9.566, 8.461], [0.325, 8.695, 6.59], [10.347, 1.604, 8.942], [0.586, 2.57, 6.315], [9.124, 3.997, 11.463], [6.732, 8.081, 6.456], [9.007, 9.681, 10.631], [4.524, 7.978, 10.153], [8.786, 9.521, 21.679], [5.287, 6.798, 21.878], [1.788, 8.273, 23.264], [7.084, 5.138, 20.046], [3.529, 1.877, 23.688], [0.033, 0.436, 22.158], [5.28, 4.269, 21.682], [0.034, 5.685, 22.165], [1.237, 8.64, 17.542], [5.289, 8.272, 23.268], [1.62, 0.684, 17.974], [0.017, 0.218, 20.033], [7.035, 0.434, 22.165], [3.566, 5.461, 20.05], [7.032, 1.874, 23.693], [6.802, 8.259, 19.254], [0.037, 9.568, 23.631], [1.785, 6.798, 21.876], [8.345, 2.4, 19.153], [8.882, 4.273, 19.538], [1.783, 1.549, 21.872], [0.246, 5.637, 12.643], [8.781, 3.021, 23.269], [1.757, 9.593, 19.419], [0.042, 6.283, 16.104], [3.369, 3.062, 19.035], [7.07, 1.252, 18.029], [7.136, 0.716, 16.028], [1.781, 3.02, 23.265], [7.04, 9.568, 23.641], [0.013, 5.564, 19.998], [8.922, 7.542, 18.283], [3.536, 7.128, 23.688], [8.803, 10.444, 18.088], [3.476, 0.081, 20.117], [3.941, 2.143, 17.355], [9.544, 4.156, 15.908], [1.89, 4.295, 19.597], [0.033, 1.873, 23.689], [3.534, 5.685, 22.163], [8.786, 6.799, 21.877], [5.209, 9.616, 19.525], [10.208, 1.471, 18.413], [8.784, 1.551, 21.876], [8.774, 9.124, 19.585], [8.758, 4.982, 17.665], [3.539, 9.57, 23.639], [0.038, 7.126, 23.692], [0.272, 3.064, 19.423], [0.29, 6.907, 18.19], [5.292, 9.519, 21.683], [5.285, 1.547, 21.879], [6.967, 0.218, 19.952], [8.788, 8.272, 23.266], [7.034, 5.684, 22.166], [9.329, 2.279, 16.756], [5.808, 2.901, 18.047], [3.534, 0.435, 22.162], [7.024, 4.316, 23.642], [1.791, 9.52, 21.678], [5.172, 0.424, 17.973], [5.281, 3.022, 23.267], [3.578, 3.756, 16.26], [8.439, 5.384, 14.654], [5.248, 4.48, 19.346], [8.775, 4.271, 21.684], [7.038, 7.124, 23.693], [1.781, 4.269, 21.682], [7.413, 4.214, 13.299], [0.026, 4.316, 23.639], [3.53, 4.32, 23.64], [3.315, 6.618, 16.824], [5.69, 5.686, 17.914], [9.43, 7.183, 14.654], [0.246, 8.236, 19.807], [1.796, 7.075, 12.78], [2.625, 5.647, 13.969], [5.976, 9.365, 14.822], [0.866, 3.776, 15.432], [1.808, 10.182, 16.106], [2.239, 5.23, 15.914], [3.371, 3.139, 13.813], [7.072, 7.027, 17.546], [8.66, 2.926, 14.354], [0.99, 3.038, 12.203], [0.698, 8.033, 14.096], [0.084, 0.209, 15.355], [3.624, 8.579, 18.592], [8.32, 10.286, 13.442], [3.442, 9.001, 15.802], [1.449, 5.225, 17.932], [8.816, 1.043, 15.006], [3.136, 1.162, 15.771], [5.715, 3.738, 13.816]]}, "structure_after_r2SCAN": {"cell_angstrom": [10.5, 10.5, 29.0], "elements": "O Si O O Si O O O Si O O O Si Si O O Si O O Si Si Si O O O O O O O Si Si O O Si O Si Si O Si O O O O O O O Si O O Si O Si O Si O Si O O O Si O O O Si O O Si Si O O O O O O Hf O O Hf O Hf O Hf O O Hf O O O O O O Hf O O Hf Hf O O Hf O Hf O O O O O O Hf Hf Hf O Hf O Hf Hf O Hf O O O O Hf O O O Hf Hf O O Hf O O O Hf O O Hf O O O Hf O O O O Zr O Zr O Sr O Zr Zr Sr Zr O O O O O O O O Zr O O", "tags": "1110100111100111100000000110110111001101000010001111101001101001000010112221222212112121221121211111221121111122211211221122122112221211122212211111111111111111111111", "positions_angstrom": [[8.022, 7.979, 15.681], [9.353, 9.791, 12.24], [5.984, 6.19, 9.134], [5.727, 4.44, 7.394], [4.664, 8.604, 11.637], [9.86, 3.636, 5.995], [4.069, 10.345, 7.733], [7.628, 7.666, 10.301], [0.756, 1.371, 11.853], [6.518, 3.861, 9.796], [8.854, 8.114, 12.574], [3.89, 1.062, 5.391], [5.192, 7.603, 6.179], [5.941, 2.523, 10.48], [0.824, 4.777, 10.126], [3.207, 5.794, 9.253], [1.581, 6.1, 9.454], [2.062, 2.992, 5.743], [9.553, 6.292, 6.153], [6.739, 4.906, 8.552], [4.602, 10.347, 6.188], [10.162, 10.208, 6.621], [0.714, 2.523, 7.931], [4.682, 3.587, 5.307], [3.867, 2.398, 7.649], [6.162, 8.412, 12.33], [0.423, 10.267, 12.438], [0.279, 1.008, 5.823], [8.921, 2.215, 9.424], [8.508, 8.688, 9.446], [3.622, 2.554, 6.03], [1.49, 7.204, 10.626], [4.59, 2.402, 11.417], [7.453, 7.507, 11.873], [6.201, 0.14, 6.356], [4.479, 6.776, 9.022], [4.103, 8.14, 16.902], [0.76, 1.351, 10.224], [4.22, 1.172, 8.675], [3.166, 0.94, 9.834], [7.399, 4.626, 5.419], [4.439, 8.884, 5.481], [8.222, 4.952, 7.866], [5.248, 6.187, 5.384], [5.69, 1.433, 9.311], [1.017, 6.368, 7.86], [5.783, 4.693, 5.802], [9.318, 7.638, 8.488], [5.728, 8.355, 16.98], [0.202, 4.426, 11.612], [4.59, 10.25, 11.684], [3.654, 1.01, 11.352], [9.52, 1.501, 11.974], [8.778, 4.847, 6.319], [7.18, 6.012, 12.248], [7.301, 9.563, 6.858], [8.658, 9.953, 6.08], [2.411, 1.19, 12.337], [3.567, 8.038, 12.626], [10.303, 7.266, 7.244], [7.163, 2.19, 11.498], [10.142, 0.188, 8.175], [4.367, 7.405, 7.549], [8.683, 2.447, 11.004], [7.586, 9.566, 8.461], [0.325, 8.695, 6.59], [10.347, 1.604, 8.942], [0.586, 2.57, 6.315], [9.068, 3.986, 11.405], [6.732, 8.081, 6.456], [9.097, 9.705, 10.602], [4.53, 7.98, 10.15], [8.995, 9.684, 21.433], [5.496, 6.962, 21.632], [1.996, 8.436, 23.018], [7.274, 5.334, 19.796], [3.738, 2.04, 23.442], [0.242, 0.599, 21.912], [5.489, 4.432, 21.436], [0.242, 5.848, 21.919], [1.396, 8.899, 17.317], [5.498, 8.435, 23.023], [2.076, 0.898, 17.726], [0.278, 0.486, 19.685], [7.244, 0.598, 21.919], [3.761, 5.607, 19.844], [7.242, 2.037, 23.447], [7.058, 8.33, 19.219], [0.246, 9.731, 23.385], [1.994, 6.961, 21.63], [8.582, 2.496, 19.074], [9.065, 4.369, 19.33], [1.992, 1.712, 21.626], [0.148, 5.678, 12.603], [8.99, 3.184, 23.023], [1.99, 9.797, 19.226], [0.133, 6.34, 16.018], [3.514, 3.178, 18.925], [7.285, 1.479, 17.854], [7.193, 0.896, 15.82], [1.99, 3.183, 23.019], [7.249, 9.731, 23.395], [0.194, 5.691, 19.769], [9.138, 7.713, 18.103], [3.745, 7.292, 23.442], [8.965, 10.586, 17.833], [3.73, 0.216, 19.872], [4.03, 2.147, 17.287], [9.576, 4.3, 15.866], [2.06, 4.464, 19.373], [0.242, 2.037, 23.443], [3.744, 5.848, 21.917], [8.995, 6.962, 21.631], [5.43, 9.675, 19.243], [10.459, 1.568, 17.916], [8.992, 1.714, 21.63], [8.947, 9.313, 19.358], [8.704, 5.161, 17.511], [3.748, 9.734, 23.394], [0.247, 7.289, 23.446], [0.478, 3.306, 18.752], [0.521, 7.168, 18.05], [5.501, 9.682, 21.437], [5.494, 1.71, 21.633], [7.155, 0.339, 19.701], [8.997, 8.435, 23.02], [7.243, 5.847, 21.92], [9.004, 2.487, 16.685], [5.915, 2.999, 17.939], [3.743, 0.598, 21.916], [7.233, 4.48, 23.397], [2.0, 9.683, 21.432], [5.363, 0.527, 17.749], [5.49, 3.186, 23.022], [3.702, 3.816, 16.19], [8.462, 5.524, 14.612], [5.409, 4.593, 19.168], [8.984, 4.434, 21.439], [7.247, 7.288, 23.448], [1.99, 4.432, 21.436], [7.577, 4.336, 13.222], [0.235, 4.48, 23.393], [3.739, 4.483, 23.394], [3.586, 6.781, 16.3], [5.766, 5.789, 17.714], [9.497, 7.28, 14.624], [0.46, 8.447, 19.637], [1.807, 7.046, 12.739], [2.573, 5.532, 13.825], [6.116, 9.49, 14.836], [0.919, 3.768, 15.79], [2.042, 10.37, 15.873], [2.382, 5.259, 15.858], [3.615, 3.183, 13.767], [7.257, 7.058, 17.535], [8.906, 3.083, 14.195], [0.915, 3.074, 12.198], [0.778, 8.122, 14.032], [0.158, 0.704, 15.764], [3.714, 8.588, 18.465], [8.398, 10.323, 13.459], [3.712, 9.234, 15.759], [1.876, 5.681, 17.846], [8.886, 1.225, 14.905], [3.348, 1.311, 15.482], [5.925, 3.724, 13.717]]}, "run_times": ["melt and quench of 2 cells with the learned potential PET-MAD, 64 runs (166 atoms): 2,000 to 5,212 s each on 4 vCPUs (AMD EPYC, Intel Xeon).", "r²SCAN relaxation, 128 runs (166 atoms): 101 to 847 s each on 16 vCPUs (AMD EPYC, Intel Xeon).", "HSE06 single point, 4 runs (166 atoms): 490 to 643 s each on 16 vCPUs (AMD EPYC)."]}